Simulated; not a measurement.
{"formula": "SnGeF6", "space_group": "Fm-3m", "property": "surface energy and band edges", "of": {"face": "(1 1 1)", "termination": "half a plane of Sn, with 3 F at 1.38 Å beneath it as cut"}, "method": {"name": "r²SCAN on a slab, with HSE06 for the band edges that are marked so", "program": "dft", "known_error": "In our tests on ten faces, ionisation energies were on average 0.4 eV off in HSE06 and 0.8 in r²SCAN, and up to 1.1 and 1.7 too low (MgO), and seven faces' affinities 0.3 and 0.4 eV off on average, and up to 0.9 and 1.2; the surface energy is untested."}, "notes": ["The cut leaves half of one plane on each side, and a face that ends in a whole plane can have very different values.", "The cut breaks 9.9 Sn–F (2.38 Å) bonds per nm², for the two new faces together.", "The slab is bare and stoichiometric. A learned potential (PET-OMat) chose its cut and starting positions, from which r²SCAN relaxed it, with its middle held. A reconstruction may have been missed.", "The values leave out spin–orbit coupling.", "The remaining notes are on the crystal's structure and ground state.", "The gap of a halide in r²SCAN is typically 25 to 35% too narrow, by our tests."], "caution": "Some of these results are doubtful; see the notes after them.", "values": {"surface_energy_J_per_m2": 0.082, "ionisation_energy_eV": 7.25, "electron_affinity_eV": 3.11, "ionisation_energy_hse06_eV": 7.69, "electron_affinity_hse06_eV": 2.76, "gap_at_face_eV": 4.14, "tensile_surface_stress_averaged_over_directions_N_per_m": 0.6, "outer_atoms_move_out_from_slab_middle_A": {"Sn": -1.42}}, "structure": {"cell": {"a": 8.378}, "sites": [["Sn", "4a", 0, 0, 0], ["Ge", "4b", 0.5, 0.5, 0.5], ["F", "24e", 0.2845, 0, 0]], "relaxed_in": "r²SCAN", "starting_structure": "a calculated one, made by putting other elements into a structure from the Materials Project or the Crystallography Open Database and relaxing it with the learned potential PET-OMat", "slab": {"atoms": 80, "thickness_A": 24.2, "surface_cell": {"a": 5.92, "b": 10.26, "gamma": 90.0}}}, "ground_state": {"method": "r²SCAN", "program": "dft", "energy_above_hull_meV_per_atom": 51, "magnetic_order": "none"}, "notes_on_the_results": {"notes": ["Relaxing moves F atoms by up to 2.2 Å, so the values are of a face that has rearranged, and may no longer end as it was cut.", "The face is weakly bound and r²SCAN lacks long-range dispersion forces, so its surface energy may be too low.", "The surface stress isn't converged with thickness: a thinner slab gives 0.4 N/m.", "The remaining notes are on the crystal's structure and ground state.", "The crystal lies 51 meV per atom above another structure of this formula, one from Alexandria in space group C2/c."]}, "run_times": {"this_property": ["The learned potential PET-OMat, first guess at the structure, which DFT may not use (8 atoms): 9 s on 4 vCPUs (AMD EPYC).", "The learned potential PET-OMat, screening and relaxations of candidate slabs, 3 runs (at most 128 atoms): from 2.5 min (1 face) to 9.6 min (7 faces) on 16 vCPUs (AMD EPYC), summing to 15 min.", "r²SCAN relaxation in a fixed cell (24 atoms, 9 k-points, cell with vacuum, 5 steps): 23 s on 4 vCPUs (AMD EPYC).", "r²SCAN relaxation in a fixed cell, 5 runs (cell with vacuum): from 19 s (32 atoms, 6 k-points, 5 steps) to 72 s (80 atoms, 6 k-points, 8 steps) on 16 vCPUs (AMD EPYC), summing to 3.4 min.", "r²SCAN single point, 6 runs: from 7 s (8 atoms, 96 k-points) to 34 s (40 atoms, 16 k-points, cell with vacuum) on 4 vCPUs (AMD EPYC), summing to 92 s.", "r²SCAN single point, 5 runs (cell with vacuum): from 10 s (48 atoms, 6 k-points) to 40 s (80 atoms, 8 k-points) on 16 vCPUs (AMD EPYC), summing to 1.7 min.", "r²SCAN single point with band energies, 3 runs (cell with vacuum): from 22 s (40 atoms, 16 k-points, bands at 17 k-points) to 75 s (80 atoms, 8 k-points, bands at 18 k-points) on 16 vCPUs (AMD EPYC), summing to 2.7 min.", "r²SCAN single point with band energies (8 atoms, 4×4×4 k-mesh, bands at 1 k-point): 5 s on 4 vCPUs (AMD EPYC).", "HSE06 single point (8 atoms, 4×4×4 k-mesh): 10 s on 16 vCPUs (AMD EPYC).", "HSE06 single point, 2 runs (cell with vacuum): 20 s (24 atoms, 9 k-points) and 72 s (48 atoms, 6 k-points) on 16 vCPUs (AMD EPYC).", "Together these used 6.7 vCPU-hours.", "These runs were for 3 cuts of its faces together."]}}